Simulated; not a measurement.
{"formula": "Cs3BaCe2S6", "space_group": "C2/m", "property": "magnetic ground state among collinear orders", "method": {"name": "r²SCAN+rVV10", "program": "dft", "known_error": "On compounds of Ce, Yb and the actinides in our tests, it told rightly whether a magnet has a net moment or is an antiferromagnet in 29 of 41, and gave moments to 30 of 43 that have no magnetic order. Its competing phases and elements may have used any of our builds. Put on one zero, their energies agreed within 0.13 meV per atom in nine of ten, but about one magnetic run in fifty ended in another state."}, "notes": ["The moments are spins alone, and a site's is that within a sphere whose radius is about 0.4 of its atom's shortest bond.", "The polarisation is averaged over about 0.1 eV.", "r²SCAN leaves the 4f electron of trivalent Ce at the Fermi level, which can make an insulator a metal. A partly filled 4f shell has several states in r²SCAN, and a calculation can end in one that is up to 0.1 eV per atom above the lowest.", "r²SCAN+rVV10 can give a metal moments that are too large, or that the real one lacks, and can choose the wrong order.", "The moment on Ce is the spin alone, without the orbital moment, which opposes the spin and is usually larger."], "caution": "Some of these results are doubtful; see the notes after them.", "structure": {"cell": {"a": 7.48, "b": 12.936, "c": 8.388, "beta": 107.29}, "sites": [["Cs", "2a", 0, 0, 0], ["Cs", "4g", 0, 0.3419, 0], ["Ba", "2d", 0, 0.5, 0.5], ["Ce", "4h", 0, 0.1672, 0.5], ["S", "4i", 0.1971, 0, 0.6864], ["S", "8j", 0.2467, 0.317, 0.6905]], "relaxed_in": "r²SCAN+rVV10", "starting_structure": "a calculated one from the Alexandria database"}, "values": {"magnetic_order": "ferromagnetic", "kind_of_order_is_decided_in_this_method": false, "net_moment_μB_per_formula_unit": 1.0, "magnetisation_T": 0.03, "site_moments_μB": {"Ce": 0.56}, "spin_polarisation_at_fermi_level_percent": 100, "whole_band_gap_of_the_insulating_spin_eV": 2.38, "list_of_orders": [{"order": "spins opposed in none of the Ce–Ce pairs at 4.31 Å, none at 4.33 Å and all at 8.38 Å", "energy_meV_per_magnetic_atom": 0.0}, {"order": "parallel spins", "energy_meV_per_magnetic_atom": 0}, {"order": "spins opposed in none of the Ce–Ce pairs at 4.31 Å, all at 4.33 Å and none at 8.38 Å", "energy_meV_per_magnetic_atom": 0.6}, {"order": "spins opposed in half of the Ce–Ce pairs at 4.31 Å, none at 4.33 Å and half at 8.38 Å", "energy_meV_per_magnetic_atom": 0.7}, {"order": "spins opposed in all of the Ce–Ce pairs at 4.31 Å, none at 4.33 Å and none at 8.38 Å", "energy_meV_per_magnetic_atom": 1.4}]}, "ground_state": {"method": "r²SCAN+rVV10", "program": "dft", "energy_above_hull_meV_per_atom": null}, "notes_on_the_results": {"notes": ["By their coarse meshes of k-points, the list's energies can be several meV off.", "The magnetic order is undecided, since the lowest states are too close to rank with confidence. One of them has opposed spins and no net moment, and the values are for another.", "This is the lowest state found from 11 collinear starts. The list's distances and energies, per Ce, are from rougher runs with fewer k-points, on the structure relaxed from parallel spins. With the full k-points, and relaxed only where that promised a gain, the best other state lies within 0.1 meV per Ce of it. The list leaves out further states.", "The ground state's Fermi level lies less than 0.1 eV above a gap of about 1.2 eV, with 1 electron between them for every 12 atoms, and less than 0.1 eV below a gap of about 0.6 eV, with 1 hole between them for every 12 atoms. It is a half-metal, with its gap in the minority spin.", "The f electrons can settle in several states here, and a plain start needn't reach the lowest. So after a first relaxation and search of the magnetic orders, the DFT code searched for it, on coarse settings and with no symmetry imposed. The r²SCAN+rVV10 structure and order were then found again, starting from that search's orbitals. A lower state may still exist, as in a larger cell. The starts and orders that this record tells of are the second search's. Each search of the orbitals was also tried with a negligible U, of 10⁻⁶ eV, which can change where it ends. The crystal isn't compared with competing phases, since their orbitals weren't searched in that way."]}}